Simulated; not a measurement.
{"formula": "NiSbF", "space_group": "Pmmn", "property": "surface energy and work function", "of": {"face": "(0 1 0)", "termination": "half a plane of NiSbF, with NiSbF at 2.09 Å beneath it as cut"}, "method": {"name": "r²SCAN on a slab", "program": "dft", "known_error": "In our r²SCAN tests on four faces of Fe and Ni, work functions were 0.25 to 1.0 eV too low, and Fe's mean surface energy matched measurement; other magnets' are untested."}, "notes": ["The slab was started in the crystal's magnetic order, and no other was tried at the face.", "The surface stress is rough: in our test on one face of a metal, it went from 0.8 to 1.9 N/m with the mesh and the thickness.", "The cut leaves half of one plane on each side, and a face that ends in a whole plane can have very different values.", "The cut breaks 23.7 Ni–Sb (2.62 to 2.67 Å) bonds per nm², for the two new faces together.", "The slab is bare and stoichiometric. A learned potential (PET-OMat) chose its cut and starting positions, from which r²SCAN relaxed it, with its middle held. A reconstruction may have been missed, and no other thickness was tried.", "The values leave out spin–orbit coupling.", "The remaining notes are on the crystal's structure and ground state.", "Without a U, r²SCAN can turn an insulating oxide or halide with moments into a metal."], "caution": "Some of these results are doubtful; see the notes after them.", "values": {"surface_energy_J_per_m2": 0.39, "work_function_eV": 4.96, "tensile_surface_stress_averaged_over_directions_N_per_m": -2.0, "outer_atoms_move_out_from_slab_middle_A": {"Ni": -1.11, "Sb": -0.07, "F": 0.41}}, "structure": {"origin_choice": 2, "cell": {"a": 3.136, "b": 4.179, "c": 6.724}, "sites": [["Ni", "2a", 0.25, 0.25, 0.2108], ["Sb", "2a", 0.25, 0.25, 0.8141], ["F", "2a", 0.25, 0.25, 0.4994]], "relaxed_in": "r²SCAN", "starting_structure": "a calculated one from the Open Quantum Materials Database", "slab": {"atoms": 36, "thickness_A": 12.5, "surface_cell": {"a": 3.14, "b": 13.45, "gamma": 90.0}}}, "ground_state": {"method": "r²SCAN", "program": "dft", "energy_above_hull_meV_per_atom": 410, "magnetic_order": "ferromagnetic", "kind_of_order_is_decided_in_this_method": false}, "notes_on_the_results": {"notes": ["Relaxing forms new Ni–F bonds of 2.00 Å.", "It moves Ni atoms by up to 1.5 Å, so the values are of a face that has rearranged, and may no longer end as it was cut.", "The atoms of so soft a crystal can stay where the learned potential left them, with forces under the limit, so the outer atoms' moves are unsure.", "Another cut of this face gives 0.42 J/m².", "The remaining notes are on the crystal's structure and ground state.", "The crystal's relaxation began in space group Pmn2_1 with 6 atoms in the primitive cell, and ended within 0.03 Å of the higher symmetry of space group Pmmn.", "The magnetic order is undecided, since the lowest states are too close to rank with confidence. DFT often gives a metal weak moments that the real one lacks, so this one's may not be real."]}, "run_times": {"this_property": ["The learned potential PET-OMat, first guess at the structure, which DFT may not use (6 atoms): 7 s on 4 vCPUs (Intel Xeon).", "The learned potential PET-OMat, screening and relaxations of candidate slabs, 3 runs (at most 96 atoms): from 97 s (1 face) to 3.0 min (14 faces) on 16 vCPUs, summing to 7.2 min.", "r²SCAN relaxation in a fixed cell, 5 runs (spin-polarised, cell with vacuum): from 64 s (24 atoms, 54 k-points, 6 steps) to 8.1 min (48 atoms, 25 k-points, 10 steps) on 16 vCPUs, summing to 20 min.", "r²SCAN single point, 10 runs (spin-polarised): from 30 s (6 atoms, 2,457 k-points) to 4.5 min (36 atoms, 90 k-points, cell with vacuum) on 16 vCPUs (Intel Xeon), summing to 19 min.", "Together these used 12 vCPU-hours.", "These runs were for 5 cuts of its faces together."]}}